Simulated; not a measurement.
{"formula": "ZnWO4", "space_group": "P2/c", "property": "an insulator's quasiparticle gap, as photoemission measures it", "method": {"name": "G₀W₀, starting from the crystal as relaxed in r²SCAN", "program": "dft", "settings": {"start": "HSE06"}, "as_run": ["G₀W₀ from HSE06, by the DFT code, on the structure that r²SCAN relaxed in the DFT code, with the screening's full dependence on frequency and without spin–orbit coupling or phonons. G₀W₀'s gap includes the effect of the self-energy's off-diagonal terms."], "by_quantity": ["band gap, least direct gap: G₀W₀ from HSE06"], "in_general": "One step of many-body perturbation theory corrects a starting functional's band edges for screened exchange and correlation. Excitons, phonons and spin–orbit coupling, which usually lower absorption edges, are left out. Started from r²SCAN it averaged 0.1 eV above 24 simple solids' measured gaps, and started from HSE06 0.3, scattering by 0.2. Those tests extrapolated the basis, where this calculation takes the DFT code's correction for it, and their errors needn't hold where compact d or f levels form a band edge. None of these tests had the self-energy's off-diagonal terms. The DFT code calculates the quasiparticle levels. Our own scripts extrapolate them in k-points, apply the DFT code's correction for the incomplete basis and the effect of its off-diagonal terms, interpolate the corrections onto the crystal's denser bands, and for heavy atoms may estimate spin–orbit coupling from its effect in r²SCAN."}, "caution": "Some of these results are doubtful; see the notes after them.", "values": {"band_gap_by_G₀W₀_from_HSE06_in_eV": 5.08, "least_direct_gap_by_G₀W₀_from_HSE06_in_eV": 5.08, "excess_of_the_least_direct_gap_over_the_band_gap_by_G₀W₀_from_HSE06_in_eV": 0}, "structure": {"cell": {"a": 4.675, "b": 5.725, "c": 4.912, "beta": 90.57}, "sites": [["Zn", "2e", 0, 0.1797, 0.25], ["W", "2f", 0.5, 0.683, 0.25], ["O", "4g", 0.2438, 0.124, 0.5969], ["O", "4g", 0.2832, 0.394, 0.0635]], "relaxed_in": "r²SCAN", "starting_structure": "a measured one from the Crystallography Open Database"}, "notes_on_the_results": {"notes": ["G₀W₀ from HSE06, by the DFT code, on the structure that r²SCAN relaxed in the DFT code, with the screening's full dependence on frequency and without spin–orbit coupling or phonons. G₀W₀'s gap includes the effect of the self-energy's off-diagonal terms.", "Band gap by G₀W₀: 5.08 eV, direct, at the zone-boundary point k = (0, 0.5, 0). Other k-points, in another valley or along a flat band, lie so near an edge in energy that whether the gap is direct is too close to tell. Taken at face value, the valence band is about as high at a point near k = (0.33, 0, −0.17) as at the zone-boundary point k = (0, 0.5, 0). In r²SCAN the valence-band top is at a point near k = (0.01, 0.17, 0.28), where G₀W₀'s band is too near its own top to tell which is higher. Here k is in the reciprocal axes of the conventional cell.", "In HSE06, G₀W₀'s two edge states lie 4.44 eV apart. With bare exact exchange in place of HSE06's exchange and correlation they would lie 13.5 eV apart, so screening and the bands' mixing together take back 8.4 eV. The quasiparticles' weights Z are 0.78 at the top and 0.82 at the bottom.", "Convergence: 48 k-points, with the screening and the empty bands cut off at 100 eV, give an unconverged 4.92 eV between the two states that form the edges once the basis is corrected, but before the bands mix. Extrapolating the mesh, from 27 and 48 points, changes that by −0.02 eV. The DFT code's own correction for the incomplete basis, taken from two further runs on that finer mesh, one without it and one with it and with the program's own choice of bands and screening cutoff, changes it by +0.16 eV. The self-energy's off-diagonal terms, which let the bands mix, are from one more run on that mesh, and change the gap by +0.01 eV. An edge lies between the mesh's points, where the correction is interpolated. The numerical error is about ±0.25 eV, mostly from the basis. That error's share from the basis isn't measured for this crystal, but is taken as 40% of the correction, and at least 0.25 eV. That of the mixing isn't estimated, and is left out.", "Where HSE06 mixes Zn's filled 3d levels into the valence top, the off-diagonal terms can undo part of that and raise the top, though no second code has checked by how much. The weights Z, the gaps between the same states and any remark on the bands' order are for the states before they mix. The compact d levels of Zn converge very slowly with the basis in GW, so where they form a band edge, the gap rests on the DFT code's correction for that basis, and may be off by a few tenths of an eV. But its accuracy isn't established for Zn, where the error may be larger. Spin–orbit coupling changes r²SCAN's gap by under 0.02 eV.", "The self-energy's off-diagonal terms, which G₀W₀ usually leaves out, are included here."], "on_the_method": {"caveats": ["Where HSE06 mixes Zn's filled 3d levels into the valence top, the off-diagonal terms can undo part of that and raise the top, though no second code has checked by how much. The weights Z, the gaps between the same states and any remark on the bands' order are for the states before they mix. The compact d levels of Zn converge very slowly with the basis in GW, so where they form a band edge, the gap rests on the DFT code's correction for that basis, and may be off by a few tenths of an eV. But its accuracy isn't established for Zn, where the error may be larger.", "The self-energy's off-diagonal terms, which G₀W₀ usually leaves out, are included here.", "An edge lies between the mesh's points, where the correction is interpolated. The numerical error is about ±0.25 eV, mostly from the basis. That error's share from the basis isn't measured for this crystal, but is taken as 40% of the correction, and at least 0.25 eV. That of the mixing isn't estimated, and is left out."], "uncertainty_of_the_calculation": {"band gap": "0.25 eV"}}}, "run_times": {"this_calculation": ["G₀W₀@HSE06 quasiparticle energies with their ground state (12 atoms, 3×3×3 k-mesh, 349 bands, 100 eV screening cutoff): 20 min on 4 vCPUs (Intel Xeon).", "G₀W₀@HSE06 quasiparticle energies with their ground state (12 atoms, 48 k-points, 349 bands, 100 eV screening cutoff): 6.6 min on 16 vCPUs (Intel Xeon).", "G₀W₀@HSE06 quasiparticle energies without the basis correction, with their ground state (12 atoms, 48 k-points, 349 bands, 100 eV screening cutoff): 88 s on 4 vCPUs (Intel Xeon).", "G₀W₀@HSE06 quasiparticle energies with the basis correction, with their ground state (12 atoms, 48 k-points, 257 bands, 101 eV screening cutoff): 1.9 min on 4 vCPUs (Intel Xeon).", "G₀W₀@HSE06 quasiparticle energies with the basis correction and off-diagonal terms, with their ground state (12 atoms, 48 k-points, 257 bands, 101 eV screening cutoff): 2.4 min on 4 vCPUs (Intel Xeon).", "r²SCAN single point with band energies, 2 runs (12 atoms, 72 k-points): 5 s (bands at 22 k-points) and 7 s (bands at 2 k-points) on 4 vCPUs (Intel Xeon).", "r²SCAN+SOC single point with band energies (12 atoms, 72 k-points, with a search for the band edges over many further k-points): 6.0 min on 16 vCPUs (Intel Xeon).", "Together these used 5.1 vCPU-hours."]}}